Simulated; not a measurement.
{"film": "amorphous In–Zn oxide (In:Zn = 2:1)", "defect": "one added O", "series": "Added O atoms in amorphous In–Zn oxide (In:Zn = 2:1), from site to site", "method": "Plane-wave PAW DFT in our DFT code, at the one k-point (¼, ¼, ¼) and at the film's own fixed lattice. r²SCAN found the structures, with the middle of a smooth cutoff at 330 eV in the searches and then at 540 eV. HSE06, DD-PBE0 and HISS are single points at those structures, at 510 eV. DD-PBE0 has 1/ε∞ = 0.246 of exact exchange, by the film's calculated ε∞, and HISS is a double range-separated hybrid. An even number of electrons was relaxed without spin, and then tested for a lower magnetic state in r²SCAN, but in the hybrids only at a peroxide's saddles with a narrow gap. \"HSE06, relaxed\" is no single point, but has each structure converged again in HSE06. At each charge DFT relaxed starting structures about the site. Where a first round of those gave a form of the wanted sort, with an even number of electrons, a learned potential proposed more. The lowest form of that sort was taken, which needn't be the lowest in the cell. Where hops were searched, it then settled, step by step, into any lower minimum that it reaches with its charge kept, either over less than 0.2 eV or, if that minimum is no hop away, by a way no higher than its lowest hop. The film wasn't annealed about it. At −2 the added O is an oxide ion like the rest, and is taken to be the one that is left over when all O are matched to the perfect film's sites by the least movement. At 0 two O are bonded, as a peroxide. The first starts lay within about 3.5 Å of the chosen O, and were followed wherever they relaxed to. The charge −1, which has one hole within 4.2 Å of the added O, was searched from their forms. A single hole counts as trapped if two atoms have at least 0.45 of its spin in r²SCAN, by Hirshfeld's moments. r²SCAN tends to spread a hole, and to distort the film too little about it. It may find none where a hybrid would, and the hybrids' single points may bind one too weakly. That, or a missed form, would make the correlation energy U too low. So a hole was also relaxed in HSE06 directly, with the metals pushed back from one O near the defect, and the spin set there. It began from r²SCAN's lowest minimum, or from the form with no hole, and r²SCAN's starts may include its result. In \"HSE06, relaxed\", levels and comparisons between sites take the lower of the two forms, unless that hole went over 4.2 Å away. Where it's over 0.1 eV the lower, those comparisons leave out the other methods' values that involve this charge, as a film's means always do. They leave out those values in every method where HSE06's hole didn't stay at the defect, and r²SCAN's lies over 0.2 eV above one that spread or went elsewhere. A formation energy has the Fermi level at the same method's conduction edge, counts O from ½O₂ at rest, and has Kumagai and Oba's correction for a charge's images. A level (q/q′) is the Fermi level at which those charges' lowest forms tie. Unless they say otherwise, levels are counted from the same method's conduction edge in the perfect cell, with its atoms at rest, so a positive one is in the band. The valence edge is that cell's highest filled level, and a level under it means that the holes would rather be in the band. Two charges' forms may lie at different places, and what is calculated from both then includes the energy of that move. The edges are from a 2×2×2 mesh through Γ. Electrons that spread over more than a quarter of the atoms are the band's, and give no value. Atoms' charges and spins, lengths and harmonic wavenumbers are r²SCAN's, the last with all but the defect's own atoms held. A free energy adds the ideal gases, those atoms' modes and an O₂'s spin states, less the chosen O's three modes for each O of the film that those atoms include or replace, and no other change in the film's vibrations or edges. To see whether the glass itself had relaxed, each of r²SCAN's forms was undone and relaxed, which can miss a gain. A form one hop away wasn't, and may include one. It's the end of a hop that was recorded, and others may end lower. In, Ga and Zn count as bonded to O, F or N within 2.65, 2.35 and 2.5 Å, and to Cl within 0.35 more. Two anions are bonded within 2.1 Å, or 2.3 with Cl. A metal's count of O leaves out an added O₂. Its bond to O is broken or made if it passes that length by 0.15 Å on both sides. Coordinates are in Å from the middle of the defect's anions, or from the O that has most of a lone hole, as are a form's distances to the chosen site and to other forms. The film's change leaves out any atom that is added or taken out, with its bonds.", "film's_making": "The film is modelled by 8 cubic, periodic and stoichiometric cells of 168 atoms, with no surface and no hydrogen of their own. A learned potential cooled each from a melt, at 30 K/ps from 1,900 to 700 K, at no pressure. Most compositions were cooled more slowly, but those like this one then tend to crystallise. r²SCAN relaxed the cells to zero pressure, though a cube keeps a shear stress of about 1 GPa, and aged them: it put a vacancy (neutral, and +2) or a proton at each O, or a hydride beside each metal atom, relaxed, undid that and relaxed again, and kept any form that was over 0.04 eV lower with no O–O or metal–metal bond. A wider search can still find lower ones. A sputtered or ALD film isn't made so, and its structure may differ.", "known_errors": "At 30 sites of ten such defects in three compositions, r²SCAN's search was repeated with up to twice the starts and other random shakes. Of their 55 forms, 51 kept their energy within 0.05 eV. The other four differed by 0.3 to 0.5 eV (20 to 35% of r²SCAN's mean gap), two each way, so a search can miss a lower form. In cells four times as large, relaxed again in r²SCAN at the lower cutoff and with no new search, 55 formation energies moved by 0.13 eV, and 39 levels by 0.12 (root mean squares; both about 9% of that gap). Those of charged added O, of two holes and of two trapped electrons moved by up to 0.5. At the same structures, 16 r²SCAN levels differed in VASP by 0.04 eV, and 47 formation energies by 0.08 (root mean squares; 3 and 6% of that gap). From each method's conduction edge, 27 two-electron levels of added O, and of N, F or Cl in an O's place, lay on average 0.60 eV higher in r²SCAN than in the RPA with G₀W₀'s edge, and 0.42 higher in HSE06 (20 and 14% of G₀W₀'s gap). DD-PBE0's and HISS's differed from the RPA's by 2 and 4% of it (root mean squares).", "lab_check": "No energy or level of this defect in an amorphous film was compared with a measurement, so those and their trends with composition are unchecked. We found no sound measured energy of a peroxide of In, Ga or Zn. In crystals, the enthalpies of making Li₂O₂, SrO₂ and BaO₂ from their metals' oxides and O₂ were compared with measured ones, at 298 K and with r²SCAN's harmonic modes. HSE06's were too high by 0.29 eV for each added O (a root mean square; 49% of their size), which misses our bar of 0.2 eV, DD-PBE0's by 49%, HISS's by 41% and r²SCAN's by 27%. HSE06's changes between metals were off by 17% of the measured changes, within our bar of 50%. HSE06's gap of amorphous InGaZnO₄ is 21% under measured ones, and DD-PBE0's and HISS's are 8 to 9% over.", "cell": {"atoms": "In48 Zn24 O96", "side_Å": 12.98, "film's_density_g/cm³": 6.48}, "site": "cell 5, site 156, an O that was chosen at random, apart from its cell's others", "cell's_gap_eV": {"r²SCAN": 0.92, "HSE06": 1.98, "DD-PBE0": 2.63, "HISS": 2.87, "HSE06, relaxed": 2.05}, "calculated_static_permittivity_in_the_correction": 14.2, "charges": [{"charge": "0", "starting_structures": "42", "it_is": "a peroxide ion", "bonds": ["O–O at 1.473 Å"], "its_anions": [{"atom": "O", "its_metals_(and_how_many_O_each_has)": "In at 2.17 Å (6 O), In at 2.18 Å (5 O)", "Bader_charge_e": -0.69}, {"atom": "O", "its_metals_(and_how_many_O_each_has)": "In at 2.14 Å (5 O), In at 2.26 Å (5 O)", "Bader_charge_e": -0.72}], "from_the_chosen_site_Å": 3.71, "film's_change": {"furthest_move": "O by 0.76 Å", "move_over_0.5_Å": "2 O", "bonds_broken": "2 In–O"}, "its_own_atoms'_wavenumbers_cm⁻¹": [896, 498, 463, 258, 216, 170], "to_add_for_a_free_energy_eV": {"against": "0.2 bar of O₂"}}, {"charge": "−1", "starting_structures": "17, of which 14 spread the hole over many atoms", "its_anions": [{"atom": "O", "its_metals_(and_how_many_O_each_has)": "In at 2.12 Å (5 O), In at 2.22 Å (5 O), In at 2.33 Å (6 O)", "Bader_charge_e": -1.07, "spin": 0.34}], "atoms_with_at_least_0.1_of_the_hole's_spin": [{"atom": "O", "its_metals_(and_how_many_O_each_has)": "Zn at 1.96 Å (4 O), Zn at 2.09 Å (5 O), In at 2.52 Å (6 O)", "Bader_charge_e": -0.97, "spin": 0.55, "is_the_defect's_own_atom": false}, {"atom": "O", "its_metals_(and_how_many_O_each_has)": "In at 2.12 Å (5 O), In at 2.22 Å (5 O), In at 2.33 Å (6 O)", "Bader_charge_e": -1.07, "spin": 0.34, "from_the_first_Å": 2.39, "is_the_defect's_own_atom": true}], "from_the_chosen_site_Å": 2.3, "film's_change": {"furthest_move": "O by 0.88 Å", "move_over_0.5_Å": "2 O", "bonds_broken": "3 In–O and 1 Zn–O", "bonds_made": "2 In–O"}, "atoms_within_3.5_Å_xyz": "O 0.00 0.00 0.00; In -1.88 -0.51 -0.84; In 0.96 -1.59 1.21; In -0.81 1.48 1.60; O 1.34 0.49 -1.92; O 0.41 0.05 2.58; Zn 0.87 2.23 -1.14; O -2.18 1.59 -0.06; O 0.30 -2.74 -0.49; O 0.21 3.13 0.54; O -1.66 0.56 -2.73; O -2.39 -2.08 1.26; Zn 0.08 -0.17 -3.44", "of_which_the_images'_correction_in_r²SCAN_eV": 0.07, "the_hole_as_it_relaxed_in_HSE06_directly,_with_that_method's_lengths_and_spins": {"its_anions": [{"atom": "O", "its_metals_(and_how_many_O_each_has)": "In at 2.22 Å (6 O), In at 2.24 Å (6 O), In at 2.33 Å (6 O)", "spin": 0.83}], "atoms_with_at_least_0.1_of_the_hole's_spin": [{"atom": "O", "its_metals_(and_how_many_O_each_has)": "In at 2.22 Å (6 O), In at 2.24 Å (6 O), In at 2.33 Å (6 O)", "spin": 0.83, "is_the_defect's_own_atom": true}], "from_the_chosen_site_Å": 7.3, "from_the_other_charges'_forms_Å": {"0": 6.0, "−2": 0.4}, "film's_change": {"furthest_move": "O by 1.26 Å", "move_over_0.5_Å": "5 O", "bonds_broken": "3 In–O and 1 Zn–O", "bonds_made": "3 In–O and 2 Zn–O"}}}, {"charge": "−2", "starting_structures": "39", "it_is": "an oxide ion", "its_anions": [{"atom": "O", "its_metals_(and_how_many_O_each_has)": "In at 2.14 Å (6 O), In at 2.14 Å (6 O), In at 2.25 Å (5 O), In at 2.40 Å (6 O)", "Bader_charge_e": -1.3}], "from_the_chosen_site_Å": 7.41, "film's_change": {"furthest_move": "O by 1.38 Å", "move_over_0.5_Å": "5 O and 1 In", "bonds_broken": "3 In–O", "bonds_made": "3 In–O and 1 Zn–O"}, "its_own_atoms'_wavenumbers_cm⁻¹": [534, 368, 331], "of_which_the_images'_correction_in_r²SCAN_eV": 0.35, "to_add_for_a_free_energy_eV": {"against": "0.2 bar of O₂"}}], "between_the_charges'_forms_in_r²SCAN_Å": {"0 and −1": 2.3, "0 and −2": 5.6, "−1 and −2": 6.4}, "those_levels_over_the_valence_edge_eV": {"(−1/−2)": {"HSE06, relaxed": 0.65}}, "stablest_of_these_charges_at_the_conduction_edge,_before_any_hop": {"r²SCAN": "−2", "HSE06": "−2", "DD-PBE0": "−2", "HISS": "−2"}, "those_methods_agree_on_it": true, "notes": ["At charge −2, this is the form into which it settled while its hops were searched, 0.76 eV under the first search's lowest in r²SCAN.", "At charge 0, relaxing in HSE06 led to another structure, with a move of 0.7 Å, so that has no value.", "At charge −2, the film doesn't go back once the defect is undone, but in r²SCAN stays 0.08 eV over where it began.", "At charge −1, r²SCAN's search also reached a form that is 0.62 eV lower, but isn't counted, as it spreads its hole over many atoms."], "note_on_the_runs": "A run of rough relaxations has up to four, with the time of all and the steps of the longest.", "run_times": ["rough r²SCAN relaxations of a search, in our DFT code, 47 runs (168 to 169 atoms): 60 to 1,832 s each on 4 vCPUs (AMD EPYC, AMD EPYC 9755, Intel Xeon).", "relaxations with a learned potential, and not DFT, 2 runs (169 atoms): 7 to 9 s each on one shared H100.", "r²SCAN relaxation and single point, in our DFT code, 13 runs (168 to 169 atoms): 171 to 1,030 s each on 8 vCPUs (AMD EPYC, AMD EPYC 9755, Intel Xeon).", "single points in HSE06, DD-PBE0, HISS, with the search for lower states, in our DFT code, 6 runs (169 atoms): 37 to 114 s each on one H100.", "HSE06 relaxation and single point, in our DFT code, 8 runs (169 atoms): 21 to 83 s each on one H100.", "r²SCAN force constants by finite differences, in our DFT code, 5 runs (168 to 169 atoms): 163 to 1,138 s each on 8 vCPUs (AMD EPYC, AMD EPYC 9755, Intel Xeon).", "the molecule O₂ in each method, in our DFT code (2 atoms): 246 s on 8 vCPUs (AMD EPYC).", "single points in HSE06, DD-PBE0, HISS, with the search for lower states, in our DFT code (168 atoms): 37 s on one H200.", "HSE06 relaxation and single point, in our DFT code (168 atoms): 25 s on one H200.", "single points in r²SCAN, HSE06, DD-PBE0, HISS, with the search for lower states, in our DFT code (168 atoms): 121 s on one H200.", "single points in HSE06, with the search for lower states, in our DFT code (168 atoms): 36 s on one H200."]}